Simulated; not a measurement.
{"formula": "CaPtSi", "space_group": "P2_1/c", "property": "vacancy", "of": {"defect": "Si vacancy", "charge": 0}, "method": {"name": "r²SCAN supercell, relaxed in a fixed cell", "program": "dft", "known_error": "In 25 pure metals the vacancy's energy was 0.3 eV from the measured one on average and up to 1.1 eV off; no alloy or metallic compound was checked, and of magnetic compounds only two oxides, whose O vacancies were 0.3 and 0.9 eV too high."}, "notes": ["It is in a supercell of 48 atoms that repeats every 9.7 Å.", "In the compound the chemical potential of Si is at most its element's, and wherever it is lower, the vacancy costs less by as much.", "The values leave out spin–orbit coupling.", "The remaining notes are on the crystal's structure and ground state.", "A real form can lie above another if it is made at high pressure or temperature. DFT can also misrank two forms, as r²SCAN puts rutile above anatase, and hcp Co above bcc."], "structure": {"cell": {"a": 5.935, "b": 5.9, "c": 7.699, "beta": 117.79}, "sites": [["Ca", "4e", 0.2039, 0.1299, 0.3868], ["Pt", "4e", 0.3759, 0.6078, 0.3095], ["Si", "4e", 0.2381, 0.6221, 0.5556]], "relaxed_in": "r²SCAN", "starting_structure": "a calculated one from the Materials Project"}, "values": {"formation_energy_with_its_atom_put_in_its_element_eV": 2.38, "the_same_with_no_atom_moved_eV": 2.96, "element_as": "Si (space group Fd-3m)", "change_of_net_moment_muB": 0.0}, "ground_state": {"method": "r²SCAN", "program": "dft", "energy_above_hull_meV_per_atom": 23, "magnetic_order": "none"}, "notes_on_the_results": {"notes": ["Relaxing moves the nearest atoms: 3 Pt by between 0.30 Å inwards and 0.18 Å outwards. The only distance that shortens by 0.4 Å or more, to under 3.6 Å, is Pt–Pt, from 3.60 to 2.96 Å.", "A learned potential (PET-OMat) gave DFT its first guess, and found no other low minimum by pushing the atoms around this vacancy. From the undistorted crystal, DFT reached the same energy.", "The remaining notes are on the crystal's structure and ground state.", "The crystal lies 23 meV per atom above another structure of this formula, one from the Materials Project in space group P2_13."]}, "run_times": {"this_property": ["The learned potential PET-OMat, relaxations of a supercell with a vacancy (47 atoms, 1 defect position): 40 s on 16 vCPUs (AMD EPYC).", "r²SCAN relaxation in a fixed cell, 3 runs (18 k-points): from 77 s (47 atoms, 7 steps) to 1.7 min (47 atoms, 6 steps) on 16 vCPUs (Intel Xeon), summing to 4.3 min.", "r²SCAN single point, 6 runs (47 atoms): from 30 s (18 k-points) to 4.1 min (160 k-points) on 16 vCPUs (Intel Xeon), summing to 9.4 min.", "r²SCAN single point, 2 runs (12 atoms): 15 s (72 k-points) and 52 s (640 k-points) on 4 vCPUs.", "Together these used 3.9 vCPU-hours.", "Its runs, timed or not, include those on the perfect crystal, but not any shared ones behind its element's energy."]}}